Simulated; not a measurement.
{"formula": "In3Se4", "space_group": "R-3m", "property": "vacancy", "of": {"defect": "Se vacancy", "site": ["Se", "6c", 0, 0, 0.1271], "charge": 0}, "method": {"name": "r²SCAN+rVV10 supercell, relaxed in a fixed cell", "program": "dft", "known_error": "In 25 pure metals the vacancy's energy was 0.3 eV from the measured one on average and up to 1.1 eV off; no alloy or metallic compound was checked, and of magnetic compounds only two oxides, whose O vacancies were 0.3 and 0.9 eV too high."}, "notes": ["It is in a supercell of 49 atoms that repeats every 10.6 Å.", "Its cell was run without spin, so no moment was looked for.", "In the compound the chemical potential of Se is at most its element's, and wherever it is lower, the vacancy costs less by as much.", "An element's sites are numbered in the order in which the structure lists them."], "values": {"formation_energy_with_its_atom_put_in_its_element_eV": 2.16, "the_same_with_no_atom_moved_eV": 2.62, "element_as": "trigonal Se (space group P3_121)", "change_of_net_moment_muB": null}, "structure": {"cell": {"a": 3.997, "c": 38.232}, "sites": [["In", "3a", 0, 0, 0], ["In", "6c", 0, 0, 0.4264], ["Se", "6c", 0, 0, 0.1271], ["Se", "6c", 0, 0, 0.2906]], "relaxed_in": "r²SCAN+rVV10", "starting_structure": "a calculated one from the Materials Cloud three-dimensional crystals database, as copied in the data set Massive Atomic Diversity"}, "ground_state": {"method": "r²SCAN+rVV10", "program": "dft", "energy_above_hull_meV_per_atom": 11, "magnetic_order": "none"}, "notes_on_the_results": {"notes": ["Of the sites that DFT relaxed, the cheapest is Se1.", "Relaxing moves the nearest atoms: 3 In by between 1.08 Å inwards and 0.09 Å outwards. The distances that shorten by 0.4 Å or more, to under 3.6 Å, are 2 In–In from 4.00 to 3.36 Å.", "A learned potential (PET-OMat) gave DFT its first guesses. It also pushed the atoms around this vacancy to look for other minima, and the lowest that it reached in that way led DFT to the same energy as another starting structure. From the undistorted crystal, DFT reached the same energy. Also relaxed: Se2, 0.17 eV higher (its largest move is In's 0.91 Å and its shortest new contact is In–In at 3.24 Å)."]}, "run_times": {"this_property": ["The learned potential PET-OMat, relaxations of a supercell with a vacancy (48 atoms, 2 defect positions): 57 s on 16 vCPUs (Intel Xeon).", "r²SCAN+rVV10 relaxation in a fixed cell, 7 runs (18 k-points): from 67 s (49 atoms, 4 steps) to 2.6 min (48 atoms, 10 steps) on 16 vCPUs (AMD EPYC), summing to 11 min.", "r²SCAN+rVV10 single point, 4 runs: from 37 s (7 atoms, 1,008 k-points) to 5.4 min (48 atoms, 144 k-points) on 16 vCPUs (AMD EPYC), summing to 7.9 min.", "r²SCAN+rVV10 single point (7 atoms, 126 k-points): 17 s on 4 vCPUs (AMD EPYC).", "Together these used 5.4 vCPU-hours.", "Its runs, timed or not, include those on the perfect crystal, but not any shared ones behind its element's energy."]}}